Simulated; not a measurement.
{"formula": "C7H3N4I", "space_group": "P2_1", "property": "Bader charges", "method": {"name": "r²SCAN+rVV10, with Bader's analysis of the density", "program": "our DFT code", "known_error": "In our tests on over 100 crystals, our DFT code's and VASP's mean charges of an element differed by 0.01 e in the median, and by about 0.3 e at most, in perchlorates, where our DFT code's match a calculation with all the electrons."}, "notes": ["Sites are numbered by element in the order of the structure's list, and are given only where an element's atoms differ by 0.05 e or more.", "A Bader charge is not an oxidation state: in a salt it's usually smaller, and in an alloy it also counts how the atoms share the space.", "Our own script averages the atoms' charges, and gives any maximum of the density on a bond between two like atoms of a non-metal or metalloid to those atoms.", "The values leave out spin–orbit coupling.", "The remaining notes are on the crystal's structure and ground state.", "In a crystal of molecules, the gap in r²SCAN+rVV10 was typically 35 to 45% narrower than by G₀W₀ in our tests."], "structure": {"cell": {"a": 4.292, "b": 6.9, "c": 13.168, "beta": 97.75}, "sites": [["C", "2a", 0.0119, 0, 0.271], ["C", "2a", 0.0267, 0.2507, 0.8596], ["C", "2a", 0.0865, 0.9267, 0.1771], ["C", "2a", 0.1728, 0.396, 0.6714], ["C", "2a", 0.2175, 0.1473, 0.8011], ["C", "2a", 0.3814, 0.9711, 0.8089], ["C", "2a", 0.3998, 0.8356, 0.8889], ["H", "2a", 0.0272, 0.6922, 0.0686], ["H", "2a", 0.1021, 0.1396, 0.2989], ["H", "2a", 0.2349, 0.0114, 0.1336], ["N", "2a", 0.2836, 0.2208, 0.7093], ["N", "2a", 0.4126, 0.7237, 0.9549], ["N", "2a", 0.4687, 0.449, 0.2745], ["N", "2a", 0.4769, 0.0972, 0.6651], ["I", "2a", 0.2983, 0.4913, 0.5334]], "relaxed_in": "r²SCAN+rVV10", "starting_structure": "a measured one from the Crystallography Open Database"}, "values": {"mean_charges_e": {"C": 0.32, "H": 0.12, "N": -0.72, "I": 0.31}, "charges_of_unlike_sites_e": {"C1": 0.04, "C2": 0.05, "C3": -0.01, "C4": 0.2, "C5": 0.38, "C6": 0.62, "C7": 0.95, "N1": -0.94, "N2": -1.26, "N3": -0.58, "N4": -0.11}, "mean_basin_volumes_Å3": {"C": 10.1, "H": 6.4, "N": 15.1, "I": 41.3}}, "ground_state": {"method": "r²SCAN+rVV10", "program": "our DFT code", "energy_above_hull_meV_per_atom": 418, "magnetic_order": "none"}, "run_times": {"this_property": ["Our DFT code, r²SCAN+rVV10 single point with Bader charges (30 atoms, 112 k-points): 20 s on 16 vCPUs (AMD EPYC)."]}}